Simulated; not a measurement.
{"formula": "TeSe", "space_group": "P1", "property": "Seebeck coefficient against doping and temperature", "of": {"carriers": "electrons"}, "method": {"name": "Boltzmann equation at a constant relaxation time, on HSE06's bands with spin–orbit coupling, as our own script fitted them to its levels and r²SCAN's", "program": "The DFT code and BoltzTraP2 26.3.1", "known_error": "In our tests on 16 doped crystals with gaps under 1 eV in r²SCAN, it missed 66 measured coefficients by 20 μV/K in the median, and nine in ten by under 70. Our checks add no k-points between the lines that a note describes, so a value can occasionally be off by several times what they show, above all where many bands cross near an edge, as in a supercell."}, "notes": ["Each mass is that of one parabolic band with as many electrons and the same conductivity or Seebeck coefficient. Those are of the electrons alone, and count the undoped crystal's own among them.", "The values without an axis are for grains of all orientations side by side. In so low a symmetry the axes are the conductivity's principal ones, which are found anew at each doping and temperature.", "While one sign of carrier conducts, the coefficient depends on how the relaxation time changes with energy, and not on its length. The second set of values has scattering in proportion to the density of states, which in doped crystals missed measurements by more, nearly always falling short, and sometimes had the wrong sign.", "Doping only moves the Fermi level in the static crystal's bands, which is crude at 10²¹ per cm³. Phonon drag and polarons are left out, and whether the crystal can be so doped or so heated isn't calculated.", "The remaining notes are on the crystal's structure and ground state.", "Without spin–orbit coupling, a narrow gap in r²SCAN+rVV10 of a compound of Sb, Te, Hg or Tl can be too wide as well as too narrow.", "With spin–orbit coupling a gap in r²SCAN+rVV10 is usually too narrow, so it needn't be nearer the real one than the gap without."], "caution": "Some of these results are doubtful; see the notes after them.", "values": {"net_doping_per_cm3": [1e+18, 1e+19, 1e+20, 1e+21], "seebeck_coefficient_microvolt_per_K": {"300 K": [-318, -149, -76, -50], "600 K": [-464, -279, -152, -91], "900 K": [-482, -387, -226, -124]}, "seebeck_coefficient_with_scattering_by_density_of_states_microvolt_per_K": {"300 K": [-247, -76, 7, 9], "600 K": [-350, -160, -18, 13], "900 K": [-410, -239, -70, 7]}, "seebeck_coefficient_by_axis_microvolt_per_K": {"best conducting": {"300 K": [-322, -151, -71, -54], "600 K": [-463, -277, -149, -96], "900 K": [-461, -386, -228, -129]}, "second": {"300 K": [-313, -147, -79, -48], "600 K": [-464, -280, -154, -87], "900 K": [-496, -388, -226, -120]}, "third": {"300 K": [-314, -148, -81, -46], "600 K": [-467, -283, -153, -85], "900 K": [-506, -387, -225, -120]}}, "conductivity_over_relaxation_time_1e18_per_ohm_m_s": {"300 K": [0.16, 1.5, 9.3, 48], "600 K": [0.12, 1.1, 8.1, 45], "900 K": [0.09, 0.78, 6.6, 42]}, "conductivity_over_relaxation_time_by_axis_1e18_per_ohm_m_s": {"best conducting": {"300 K": [0.22, 2.1, 13, 67], "600 K": [0.16, 1.5, 11, 64], "900 K": [0.13, 1.1, 9.1, 59]}, "second": {"300 K": [0.14, 1.3, 8.1, 42], "600 K": [0.099, 0.94, 7.0, 39], "900 K": [0.077, 0.67, 5.7, 36]}, "third": {"300 K": [0.12, 1.1, 7.1, 34], "600 K": [0.086, 0.81, 6.1, 33], "900 K": [0.066, 0.58, 4.9, 30]}}, "undoped_seebeck_coefficient_microvolt_per_K": {"600 K": -33, "900 K": 89}, "undoped_seebeck_coefficient_with_scattering_by_density_of_states_microvolt_per_K": {"600 K": -545, "900 K": -302}, "undoped_seebeck_coefficient_by_axis_microvolt_per_K": {"best conducting": {"600 K": 61, "900 K": 170}, "second": {"600 K": -96, "900 K": 23}, "third": {"600 K": -177, "900 K": -31}}, "undoped_conductivity_over_relaxation_time_1e18_per_ohm_m_s": {"600 K": 0.0012, "900 K": 0.044}, "undoped_conductivity_over_relaxation_time_by_axis_1e18_per_ohm_m_s": {"best conducting": {"600 K": 0.0019, "900 K": 0.069}, "second": {"600 K": 0.00098, "900 K": 0.035}, "third": {"600 K": 0.00079, "900 K": 0.028}}, "undoped_carriers_of_each_sign_per_cm3": {"600 K": 5700000000000000.0, "900 K": 2.6e+17}, "fermi_level_above_the_conduction_band_bottom_eV": {"300 K": [-0.02, 0.06, 0.19, 0.4], "600 K": [-0.13, 0.0, 0.15, 0.38], "900 K": [-0.28, -0.1, 0.09, 0.35]}, "conductivity_mass_in_electron_masses": {"300 K": [0.17, 0.19, 0.3, 0.59], "600 K": [0.24, 0.26, 0.35, 0.62], "900 K": [0.35, 0.36, 0.43, 0.67]}, "seebeck_mass_in_electron_masses": {"300 K": [0.25, 0.28, 0.56, 1.7], "600 K": [0.4, 0.43, 0.67, 1.6], "900 K": [0.66, 0.68, 0.86, 1.6]}, "highest_power_factor_over_relaxation_time_1e10_W_per_m_K2_s": {"300 K": 12, "600 K": 38, "900 K": 65}, "doping_at_that_power_factor_per_cm3": {"300 K": 1e+21, "600 K": 1e+21, "900 K": 1e+21}, "seebeck_coefficient_at_that_power_factor_microvolt_per_K": {"300 K": -50, "600 K": -91, "900 K": -124}, "with_a_coefficient_of_at_least_100_microvolt_per_K": {"highest_power_factor_over_relaxation_time_1e10_W_per_m_K2_s": {"300 K": 4.2, "600 K": 33}, "doping_at_that_power_factor_per_cm3": {"300 K": 3e+19, "600 K": 6e+20}, "seebeck_coefficient_at_that_power_factor_microvolt_per_K": {"300 K": -100, "600 K": -101}}, "gap_of_these_bands_eV": 0.86}, "structure": {"cell": {"a": 4.314, "b": 4.361, "c": 10.986, "alpha": 89.07, "beta": 89.46, "gamma": 61.12}, "sites": [["Te", "1a", 0, 0, 0], ["Te", "1a", 0.0043, 0.9924, 0.5149], ["Te", "1a", 0.7362, 0.7229, 0.336], ["Se", "1a", 0.5047, 0.2229, 0.1666], ["Se", "1a", 0.504, 0.23, 0.6816], ["Se", "1a", 0.7339, 0.7725, 0.8357]], "relaxed_in": "r²SCAN+rVV10", "starting_structure": "a calculated one from the Materials Project"}, "ground_state": {"method": "r²SCAN+rVV10", "program": "dft", "energy_above_hull_meV_per_atom": 2, "magnetic_order": "none"}, "notes_on_the_results": {"notes": ["The bands are r²SCAN's, corrected by a fit to HSE06's own levels at 50 k-points. Near the edges the fit misses a point that is left out of it by about 6 meV, on average.", "The bands have a gap of 0.86 eV. HSE06 was made self-consistent on a thin k-mesh, which can widen a narrow gap by about 0.05 eV.", "Within 0.3 eV of their bottom, the conduction bands have minima at a point near k = (0.32, −0.33, 0) (2 valleys, with one spin), at a point near k = (0.33, −0.33, 0) (2 valleys, with one spin, 0.02 eV higher) and at Γ (one valley, 0.17 eV higher). Here k is in the reciprocal axes of the conventional cell. Valleys with a barrier of under 15 meV between them count as one. Where the coupling parts the spins, a valley that is named for a point may lie beside it. Where two bands cross, the interpolation can make the crossing look like a valley.", "The sums count the calculated bands' states within 1.2 eV of the band edges, with BoltzTraP2's limit on the Fermi function's argument (fd._FD_XMAX) set to 60. For the second set, our script finds the mean squared velocity at each energy in bins of 0.005 meV, on up to eight randomly shifted k-meshes.", "BoltzTraP2 interpolated the bands from 4,628 k-points that symmetry leaves distinct, and misses further points near the edges by about 4 meV. The crystal's lattice planes lie up to 11.0 Å apart, so each k-point near a band edge was put on a line of 16 across the zone, at right angles to those planes. As a check, the sums were repeated with lines of half as many, and with a Fourier series that is smoother from one line to the next, each time with other random shifts. That changes the given tables of Seebeck coefficients and conductivities by 5% or less, with a coefficient's size taken as at least 86 μV/K and at most 500.", "The undoped crystal's own electrons and holes change the coefficient by 10 μV/K or more up to 10¹⁸ per cm³ at 900 K, and the second set's often at heavier doping and lower temperature too. Those values hang on the gap, and on giving electrons and holes the same relaxation time.", "The undoped values hang on the gap, and the coefficient above all on the assumption that electrons and holes have the same relaxation time. At 900 K the two sets disagree even in its sign, so the bands alone don't settle it. At 600 K they hold only for a perfect crystal, since a real one's defects can outnumber so few carriers. At 300 K so few carriers cross the gap that they aren't given.", "The highest power factor is sought among the dopings of 10¹⁷ to 10²¹ per cm³ that give the coefficient the carriers' own sign, and leave the Fermi level within 0.5 eV of the gap. At 300, 600 and 900 K it is still rising at one of those limits. At 300 and 600 K its coefficient is under 100 μV/K in size, so the carriers' own conduction of heat would leave a poor thermoelectric."]}, "run_times": {"this_property": ["r²SCAN single point, 2 runs (6 atoms): 10 s (50 k-points) and 26 s (252 k-points) on 4 vCPUs (Intel Xeon).", "r²SCAN single point with band energies, 4 runs (6 atoms, 140 k-points): from 14 s (bands at 15 k-points) to 56 s (bands at 370 k-points) on 4 vCPUs, summing to 2.0 min.", "r²SCAN single point with band energies (6 atoms, 140 k-points, bands at 15 k-points): 5 s on 16 vCPUs (AMD EPYC).", "r²SCAN+SOC single point with band energies, 37 runs (6 atoms, 112 k-points): from 20 s (bands at 9 k-points) to 2.7 min (bands at 141 k-points) on 16 vCPUs, summing to 53 min.", "Gaussian-process model of a hybrid's correction to the bands, 3 runs: 2 to 3 s each on 4 vCPUs (AMD EPYC), summing to 7 s.", "HSE06+SOC single point with band energies, 2 runs (6 atoms, 24 k-points, light settings): 2.5 min (bands at 16 k-points) and 4.0 min (bands at 20 k-points) on 16 vCPUs (AMD EPYC).", "BoltzTraP2, band interpolation and Boltzmann transport, 2 runs (6 atoms, 16 bands, 4,628 irreducible k-points): 3.3 to 4.1 min each on 16 vCPUs.", "BoltzTraP2, band interpolation and Boltzmann transport (6 atoms, 16 bands, 2,316 irreducible k-points): 57 s on 4 vCPUs (AMD EPYC).", "BoltzTraP2, band interpolation and search for valleys (6 atoms, 16 bands, 663 irreducible k-points): 11 s on 4 vCPUs (AMD EPYC).", "Together these used 18 vCPU-hours."]}}